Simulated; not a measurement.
{"material": "amorphous Si₁O₁.₄₅N₀.₃₆ on Si₃Ge", "family": "amorphous insulators on silicon, germanium and other cubic channels", "design": {"channel": "Si3Ge", "host": "Si", "guest": "Si", "share": 0.2, "nitrogen": 0.2}, "what": "one periodic stack of amorphous Si₁O₁.₄₅N₀.₃₆ and Si₃Ge(001), with two interfaces", "formula": "Ge24N20O82Si112", "method": "A stack is periodic, with two abrupt interfaces on Si₃Ge(001), and has no native oxide, interlayer, hydrogen or fixed charge. The insulator has just enough extra anions to take the electrons of the faces' cut bonds. The channel is an unstrained, ordered cell of eight atoms, and not a random alloy. The insulator was melted and quenched between the faces by the learned potential PET-MAD, with every mass set to 25 u, under restraints that keep the channel whole, its back bonds free of anions, the anions apart and the film unpolarised. Then r²SCAN relaxed it for up to about eight steps at one k-point, with the channel's inner planes held, and lined up the two sides by the potentials at their atoms. The insulator's edges are medians over 6 cells of the glass alone, which PET-MAD quenched and r²SCAN relaxed. They are from PBE0 with 1/ε∞ of exact exchange, in one snapshot of PET-MAD's zero-point and 300 K vibrations. The channel's edges are HSE06's at r²SCAN's lattice, with the valence edge raised as spin–orbit coupling raises r²SCAN's. The code is our DFT code, but for the channel's lattice and spin–orbit shift and the glass's ε∞, which are VASP's.", "check_against_measurements": {"summary": "This method failed its check, against internal photoemission from one group on 12 channels and photoemission from seven groups on silicon. Between channels, a change in the insulator's conduction edge over the channel's valence edge was 0.68 eV off (root mean square), where 0.5 was allowed and predicting no change gives 0.70. A change of insulator was 0.69 eV off for electrons, against 0.64, and 0.87 for holes, against 0.92. Without silica, both were about twice as far off as predicting no change. Against internal photoemission, the conduction edges of insulators other than silica lay 0.5 eV too low on silicon, on average, and 0.5 eV too high on germanium. Barriers for holes were 0.7 eV too high on average, and Al₂O₃'s and HfO₂'s on silicon 0.9 to 2.3 eV too high. Nine of the alloy channels weren't compared, SiGe among them. The channel's gap, which the barrier for electrons subtracts, is unchecked, as are the density, the permittivity and the bonds.", "properties": {}}, "caveats": ["The potential feels no long-range field, and it sets where the ions near the interface end up, and so the interface's dipole. Melting eight pairs again in r²SCAN moved their mean barriers by up to 0.7 eV, and the standard errors leave that out.", "A stack has a gap if r²SCAN gives it over 0.3 eV at its one k-point. The others are averaged in, and the mean is unsound if they are the majority.", "By our own rule, a cell is partly crystallised if its cations' strongest Bragg peak is over half a perfect crystal's. Glassy ones have 0.15 to 0.4 of it, and some lie between.", "The hybrid's gaps of these glasses can miss those of real films by about 2 eV either way. Silica's is 9.9 eV against a measured 8.9 (Afanas'ev and Stesmans, 2000)."], "against_photoemission": "This very pair wasn't compared. In the check's SiO₂ on Si, the insulator's conduction edge over the channel's valence edge is 0.11 eV below the median of 3 series of measurements (whose values span 0.2 eV), and the barrier for holes is 1.13 eV above the median of 5 series of measurements (whose values span 0.5 eV). Nitrogen moves the valence edge, and this design may miss by another amount.", "this_stack": {"electron_barrier_ev": 4.097, "hole_barrier_ev": 2.383, "r2scan_gap_at_one_k_point_ev": 0.349}, "mean_of_all_stacks": {"electron_barrier_ev": 3.09, "hole_barrier_ev": 3.392, "percent_with_a_gap": 80.0}, "partly_crystallised": false, "strongest_bragg_peak_of_the_cations": 0.22, "mean_atom_of_the_channel_faces": {"bonds_to_insulator_anions": 1.938, "bonds_to_insulator_cations": 0.062, "bonds_along_the_face": 0.0, "share_with_under_four_bonds": 0.062}, "largest_force_left_ev_angstrom": 0.126, "quench_ps": 13.8, "structure_from_learned_potential": {"lattice_angstrom": [[10.99, 0.0, 0.0], [0.0, 10.99, 0.0], [0.0, 0.0, 33.701]], "sites_fractional": [["Si", 0.946, 0.9335, 0.4194], ["Si", 0.2437, 0.2637, 0.418], ["Si", 0.9482, 0.4878, 0.4064], ["Si", 0.2935, 0.745, 0.4103], ["Si", 0.5222, 0.0676, 0.4092], ["Si", 0.7414, 0.2705, 0.415], ["Si", 0.5209, 0.5506, 0.414], ["Si", 0.7382, 0.7435, 0.405], ["Ge", 0.1111, 0.3731, 0.3728], ["Si", 0.3676, 0.1502, 0.3689], ["Ge", 0.1234, 0.8627, 0.3762], ["Si", 0.389, 0.6263, 0.3632], ["Ge", 0.6137, 0.3864, 0.3716], ["Si", 0.8661, 0.1156, 0.3765], ["Ge", 0.6159, 0.8927, 0.3716], ["Si", 0.8637, 0.6297, 0.3617], ["Si", 0.9943, 0.2397, 0.33], ["Ge", 0.2472, 0.0016, 0.3307], ["Si", 0.0037, 0.7512, 0.327], ["Ge", 0.2469, 0.4959, 0.3286], ["Si", 0.4983, 0.2575, 0.3269], ["Ge", 0.7514, 0.0036, 0.3278], ["Si", 0.5055, 0.7595, 0.326], ["Ge", 0.7427, 0.4957, 0.3247], ["Si", 0.1236, 0.1264, 0.2853], ["Si", 0.3764, 0.3736, 0.2853], ["Si", 0.1236, 0.6264, 0.2853], ["Si", 0.3764, 0.8736, 0.2853], ["Si", 0.6236, 0.1264, 0.2853], ["Si", 0.8764, 0.3736, 0.2853], ["Si", 0.6236, 0.6264, 0.2853], ["Si", 0.8764, 0.8736, 0.2853], ["Si", 0.9986, 0.0014, 0.2455], ["Si", 0.2514, 0.2486, 0.2455], ["Si", 0.9986, 0.5014, 0.2455], ["Si", 0.2514, 0.7486, 0.2455], ["Si", 0.4986, 0.0014, 0.2455], ["Si", 0.7514, 0.2486, 0.2455], ["Si", 0.4986, 0.5014, 0.2455], ["Si", 0.7514, 0.7486, 0.2455], ["Ge", 0.1236, 0.3736, 0.2047], ["Si", 0.3764, 0.1264, 0.2047], ["Ge", 0.1236, 0.8736, 0.2047], ["Si", 0.3764, 0.6264, 0.2047], ["Ge", 0.6236, 0.3736, 0.2047], ["Si", 0.8764, 0.1264, 0.2047], ["Ge", 0.6236, 0.8736, 0.2047], ["Si", 0.8764, 0.6264, 0.2047], ["Si", 0.9986, 0.2486, 0.163], ["Ge", 0.2514, 0.0014, 0.163], ["Si", 0.9986, 0.7486, 0.163], ["Ge", 0.2514, 0.5014, 0.163], ["Si", 0.4986, 0.2486, 0.163], ["Ge", 0.7514, 0.0014, 0.163], ["Si", 0.4986, 0.7486, 0.163], ["Ge", 0.7514, 0.5014, 0.163], ["Si", 0.1236, 0.1264, 0.1223], ["Si", 0.3764, 0.3736, 0.1223], ["Si", 0.1236, 0.6264, 0.1223], ["Si", 0.3764, 0.8736, 0.1223], ["Si", 0.6236, 0.1264, 0.1223], ["Si", 0.8764, 0.3736, 0.1223], ["Si", 0.6236, 0.6264, 0.1223], ["Si", 0.8764, 0.8736, 0.1223], ["Si", 0.0039, 0.996, 0.0861], ["Si", 0.2562, 0.2502, 0.081], ["Si", 0.999, 0.4961, 0.0804], ["Si", 0.2492, 0.7506, 0.0868], ["Si", 0.5093, 0.9996, 0.0817], ["Si", 0.7611, 0.2394, 0.0809], ["Si", 0.5033, 0.4967, 0.0819], ["Si", 0.7484, 0.7487, 0.0824], ["Ge", 0.1238, 0.3655, 0.0365], ["Si", 0.4044, 0.1425, 0.0434], ["Ge", 0.1269, 0.8731, 0.047], ["Si", 0.371, 0.6326, 0.0481], ["Ge", 0.634, 0.3678, 0.0414], ["Si", 0.901, 0.1123, 0.0413], ["Ge", 0.6297, 0.8679, 0.0373], ["Si", 0.8691, 0.6254, 0.0421], ["Si", 0.0599, 0.1873, 0.9975], ["Ge", 0.272, 0.0003, 0.0127], ["Si", 0.0042, 0.75, 0.0054], ["Ge", 0.2196, 0.5442, 0.0038], ["Si", 0.499, 0.2834, 0.9841], ["Ge", 0.8067, 0.9593, 0.9988], ["Si", 0.4609, 0.7693, 0.0038], ["Ge", 0.799, 0.459, 0.0003], ["O", 0.3004, 0.5334, 0.9585], ["Si", 0.9368, 0.1961, 0.916], ["O", 0.689, 0.6223, 0.5758], ["Si", 0.4546, 0.2833, 0.6811], ["N", 0.8039, 0.6313, 0.8232], ["Si", 0.3337, 0.3753, 0.8082], ["N", 0.1474, 0.1617, 0.597], ["O", 0.4372, 0.6341, 0.8379], ["O", 0.0646, 0.5722, 0.6357], ["O", 0.4445, 0.0466, 0.4503], ["O", 0.6525, 0.1086, 0.8886], ["O", 0.3314, 0.9977, 0.8041], ["O", 0.5375, 0.1593, 0.6858], ["Si", 0.2567, 0.8025, 0.5715], ["N", 0.7526, 0.4126, 0.539], ["Si", 0.2946, 0.6543, 0.8267], ["N", 0.8538, 0.8036, 0.4377], ["Si", 0.7232, 0.5697, 0.531], ["O", 0.3566, 0.0582, 0.9204], ["Si", 0.6029, 0.1055, 0.7264], ["O", 0.3959, 0.846, 0.5797], ["Si", 0.1854, 0.7606, 0.4855], ["Si", 0.5989, 0.0495, 0.8475], ["Si", 0.4818, 0.4777, 0.5257], ["Si", 0.5932, 0.544, 0.6029], ["O", 0.8849, 0.7755, 0.8988], ["O", 0.6314, 0.4927, 0.8504], ["Si", 0.9694, 0.4642, 0.6448], ["Si", 0.4517, 0.962, 0.5545], ["Si", 0.4458, 0.5432, 0.9514], ["Si", 0.3716, 0.542, 0.7486], ["O", 0.7683, 0.0391, 0.9543], ["N", 0.4679, 0.4893, 0.5769], ["N", 0.2457, 0.6581, 0.451], ["O", 0.5063, 0.9437, 0.8645], ["O", 0.4904, 0.0512, 0.7525], ["O", 0.2416, 0.7359, 0.5288], ["Si", 0.8198, 0.6369, 0.7043], ["O", 0.5404, 0.6033, 0.6429], ["O", 0.3234, 0.5274, 0.6447], ["N", 0.2724, 0.5332, 0.7946], ["Si", 0.2179, 0.9084, 0.8071], ["Si", 0.6668, 0.1261, 0.5638], ["O", 0.0461, 0.6108, 0.7726], ["O", 0.8485, 0.6221, 0.7497], ["O", 0.3638, 0.2605, 0.9657], ["O", 0.3198, 0.2684, 0.7036], ["O", 0.5108, 0.1431, 0.8242], ["O", 0.7229, 0.3227, 0.4616], ["O", 0.8306, 0.7836, 0.6939], ["Si", 0.6384, 0.0754, 0.9351], ["O", 0.1902, 0.1524, 0.4464], ["O", 0.9587, 0.9776, 0.7132], ["O", 0.8954, 0.4167, 0.6057], ["Si", 0.3673, 0.4258, 0.6105], ["N", 0.3178, 0.2312, 0.7827], ["O", 0.7464, 0.2157, 0.5921], ["N", 0.0098, 0.2972, 0.8845], ["Si", 0.8458, 0.9749, 0.8021], ["O", 0.1051, 0.8192, 0.9241], ["Si", 0.4375, 0.9412, 0.9073], ["Si", 0.7371, 0.4933, 0.8169], ["N", 0.5789, 0.0181, 0.575], ["O", 0.0376, 0.7515, 0.4889], ["N", 0.23, 0.9114, 0.4731], ["O", 0.5001, 0.6716, 0.9695], ["O", 0.7134, 0.003, 0.7218], ["O", 0.139, 0.3725, 0.7522], ["O", 0.4082, 0.8242, 0.431], ["O", 0.2012, 0.3572, 0.8348], ["O", 0.112, 0.1327, 0.8422], ["Si", 0.9653, 0.8758, 0.925], ["Si", 0.1955, 0.064, 0.5628], ["Si", 0.0317, 0.0424, 0.7496], ["O", 0.3587, 0.5145, 0.5039], ["Si", 0.2077, 0.8049, 0.8894], ["O", 0.004, 0.0007, 0.4585], ["O", 0.2235, 0.2387, 0.9044], ["N", 0.4459, 0.4227, 0.7703], ["O", 0.1686, 0.9204, 0.5755], ["Si", 0.137, 0.2976, 0.6115], ["O", 0.3438, 0.066, 0.5546], ["O", 0.5885, 0.1901, 0.9611], ["O", 0.2722, 0.7729, 0.7995], ["O", 0.1261, 0.1458, 0.7346], ["O", 0.6345, 0.2333, 0.7506], ["O", 0.907, 0.5335, 0.889], ["O", 0.6809, 0.6043, 0.7001], ["Si", 0.1491, 0.5201, 0.76], ["Si", 0.4919, 0.5134, 0.8595], ["N", 0.1659, 0.9113, 0.8557], ["O", 0.0563, 0.3415, 0.6503], ["O", 0.5898, 0.5696, 0.5098], ["O", 0.101, 0.6488, 0.9888], ["O", 0.4612, 0.6247, 0.7214], ["O", 0.1139, 0.9452, 0.7754], ["O", 0.9511, 0.5656, 0.4485], ["Si", 0.6765, 0.3138, 0.5058], ["O", 0.1282, 0.0877, 0.5198], ["Si", 0.9144, 0.6926, 0.4705], ["O", 0.9938, 0.7245, 0.8319], ["O", 0.8628, 0.3695, 0.4103], ["O", 0.2209, 0.671, 0.8685], ["Si", 0.2796, 0.1656, 0.9406], ["O", 0.8275, 0.3857, 0.8338], ["O", 0.6382, 0.6466, 0.4247], ["O", 0.7081, 0.007, 0.8185], ["O", 0.3644, 0.8757, 0.9918], ["O", 0.9274, 0.9624, 0.8411], ["N", 0.217, 0.4197, 0.5938], ["O", 0.2227, 0.6962, 0.602], ["O", 0.9167, 0.0858, 0.778], ["N", 0.9263, 0.8561, 0.9755], ["Si", 0.3359, 0.522, 0.4555], ["O", 0.9729, 0.2287, 0.9618], ["Si", 0.5827, 0.3738, 0.7499], ["Si", 0.1434, 0.2615, 0.8641], ["O", 0.3445, 0.8277, 0.9082], ["Si", 0.049, 0.0134, 0.8614], ["O", 0.4175, 0.3919, 0.8483], ["O", 0.5316, 0.3425, 0.5131], ["O", 0.8132, 0.2875, 0.9094], ["O", 0.6332, 0.1559, 0.4213], ["O", 0.8897, 0.5273, 0.6792], ["Si", 0.4124, 0.1095, 0.7893], ["N", 0.1826, 0.1054, 0.9778], ["O", 0.4594, 0.9039, 0.509], ["O", 0.4802, 0.5387, 0.9062], ["Si", 0.8333, 0.9013, 0.724], ["O", 0.5153, 0.4301, 0.9739], ["Si", 0.3877, 0.9218, 0.4674], ["Si", 0.8852, 0.3866, 0.878], ["O", 0.2427, 0.5566, 0.7237], ["O", 0.5512, 0.954, 0.9391], ["Si", 0.8968, 0.666, 0.8636], ["O", 0.4238, 0.3106, 0.6344], ["O", 0.8213, 0.6516, 0.507], ["N", 0.5433, 0.403, 0.6996], ["Si", 0.2255, 0.2531, 0.7417], ["N", 0.2932, 0.3891, 0.4384], ["O", 0.6857, 0.4515, 0.7737], ["O", 0.6685, 0.4238, 0.617], ["Si", 0.5502, 0.5576, 0.6888], ["Si", 0.9106, 0.6918, 0.7883], ["N", 0.8542, 0.8476, 0.7727], ["Si", 0.2009, 0.5637, 0.6194], ["O", 0.6962, 0.1727, 0.5198], ["Si", 0.1388, 0.042, 0.4744], ["Si", 0.7693, 0.3645, 0.5876], ["N", 0.9846, 0.0359, 0.909]]}, "structure_after_r2scan": {"lattice_angstrom": [[10.99, 0.0, 0.0], [0.0, 10.99, 0.0], [0.0, 0.0, 33.701]], "sites_fractional": [["Si", 0.9493, 0.9332, 0.4176], ["Si", 0.2482, 0.2622, 0.4157], ["Si", 0.9479, 0.4888, 0.4038], ["Si", 0.2934, 0.7439, 0.4084], ["Si", 0.5216, 0.0649, 0.4061], ["Si", 0.7432, 0.2684, 0.4109], ["Si", 0.5225, 0.5504, 0.413], ["Si", 0.7405, 0.7431, 0.4026], ["Ge", 0.1122, 0.3744, 0.3711], ["Si", 0.3662, 0.1476, 0.3664], ["Ge", 0.1247, 0.8605, 0.3753], ["Si", 0.3878, 0.624, 0.3619], ["Ge", 0.6097, 0.3898, 0.3698], ["Si", 0.8696, 0.1116, 0.375], ["Ge", 0.6147, 0.8907, 0.3699], ["Si", 0.8644, 0.6302, 0.3591], ["Si", 0.9947, 0.2396, 0.3294], ["Ge", 0.2465, 0.9998, 0.3298], ["Si", 0.0048, 0.7514, 0.3261], ["Ge", 0.2472, 0.4953, 0.3276], ["Si", 0.4983, 0.2568, 0.3262], ["Ge", 0.7515, 0.003, 0.3271], ["Si", 0.5045, 0.7571, 0.3254], ["Ge", 0.7425, 0.4951, 0.3239], ["Si", 0.1236, 0.1264, 0.2853], ["Si", 0.3764, 0.3736, 0.2853], ["Si", 0.1236, 0.6264, 0.2853], ["Si", 0.3764, 0.8736, 0.2853], ["Si", 0.6236, 0.1264, 0.2853], ["Si", 0.8764, 0.3736, 0.2853], ["Si", 0.6236, 0.6264, 0.2853], ["Si", 0.8764, 0.8736, 0.2853], ["Si", 0.9986, 0.0014, 0.2455], ["Si", 0.2514, 0.2486, 0.2455], ["Si", 0.9986, 0.5014, 0.2455], ["Si", 0.2514, 0.7486, 0.2455], ["Si", 0.4986, 0.0014, 0.2455], ["Si", 0.7514, 0.2486, 0.2455], ["Si", 0.4986, 0.5014, 0.2455], ["Si", 0.7514, 0.7486, 0.2455], ["Ge", 0.1236, 0.3736, 0.2047], ["Si", 0.3764, 0.1264, 0.2047], ["Ge", 0.1236, 0.8736, 0.2047], ["Si", 0.3764, 0.6264, 0.2047], ["Ge", 0.6236, 0.3736, 0.2047], ["Si", 0.8764, 0.1264, 0.2047], ["Ge", 0.6236, 0.8736, 0.2047], ["Si", 0.8764, 0.6264, 0.2047], ["Si", 0.9986, 0.2486, 0.163], ["Ge", 0.2514, 0.0014, 0.163], ["Si", 0.9986, 0.7486, 0.163], ["Ge", 0.2514, 0.5014, 0.163], ["Si", 0.4986, 0.2486, 0.163], ["Ge", 0.7514, 0.0014, 0.163], ["Si", 0.4986, 0.7486, 0.163], ["Ge", 0.7514, 0.5014, 0.163], ["Si", 0.1236, 0.1264, 0.1223], ["Si", 0.3764, 0.3736, 0.1223], ["Si", 0.1236, 0.6264, 0.1223], ["Si", 0.3764, 0.8736, 0.1223], ["Si", 0.6236, 0.1264, 0.1223], ["Si", 0.8764, 0.3736, 0.1223], ["Si", 0.6236, 0.6264, 0.1223], ["Si", 0.8764, 0.8736, 0.1223], ["Si", 0.0029, 0.9964, 0.0851], ["Si", 0.2552, 0.2499, 0.0798], ["Si", 0.0024, 0.4922, 0.0806], ["Si", 0.2477, 0.7516, 0.0865], ["Si", 0.5109, 0.9994, 0.0795], ["Si", 0.7608, 0.2415, 0.0789], ["Si", 0.4975, 0.5014, 0.0821], ["Si", 0.7482, 0.747, 0.0819], ["Ge", 0.1202, 0.3598, 0.0342], ["Si", 0.3997, 0.1398, 0.0402], ["Ge", 0.1237, 0.8701, 0.0451], ["Si", 0.3637, 0.63, 0.0469], ["Ge", 0.6638, 0.413, 0.0446], ["Si", 0.8971, 0.1075, 0.0388], ["Ge", 0.6264, 0.8609, 0.0349], ["Si", 0.8748, 0.6232, 0.0433], ["Si", 0.0534, 0.1788, 0.9943], ["Ge", 0.2693, 0.9907, 0.0092], ["Si", 0.0025, 0.7461, 0.0025], ["Ge", 0.2139, 0.5399, 0.0027], ["Si", 0.4681, 0.2526, 0.981], ["Ge", 0.8018, 0.9525, 0.9969], ["Si", 0.4579, 0.7566, 0.0017], ["Ge", 0.7999, 0.4798, 0.9925], ["O", 0.2985, 0.5177, 0.9583], ["Si", 0.9283, 0.1869, 0.9126], ["O", 0.6928, 0.613, 0.5735], ["Si", 0.4466, 0.2756, 0.6791], ["N", 0.7965, 0.6172, 0.8178], ["Si", 0.3308, 0.3588, 0.8063], ["N", 0.1507, 0.1661, 0.593], ["O", 0.4186, 0.6128, 0.8454], ["O", 0.065, 0.5723, 0.6371], ["O", 0.4473, 0.0442, 0.4474], ["O", 0.64, 0.0932, 0.8867], ["O", 0.3233, 0.9788, 0.7985], ["O", 0.528, 0.1503, 0.6825], ["Si", 0.2565, 0.8031, 0.5696], ["N", 0.7553, 0.4098, 0.5328], ["Si", 0.2826, 0.6357, 0.8277], ["N", 0.8561, 0.8033, 0.4343], ["Si", 0.7233, 0.5671, 0.528], ["O", 0.3518, 0.0387, 0.9198], ["Si", 0.594, 0.0956, 0.723], ["O", 0.3964, 0.845, 0.5767], ["Si", 0.1869, 0.7599, 0.4836], ["Si", 0.5891, 0.0331, 0.8453], ["Si", 0.4822, 0.476, 0.524], ["Si", 0.599, 0.5314, 0.601], ["O", 0.8728, 0.7649, 0.8957], ["O", 0.6209, 0.4876, 0.8478], ["Si", 0.962, 0.4678, 0.6397], ["Si", 0.4549, 0.9596, 0.5516], ["Si", 0.4451, 0.5161, 0.9545], ["Si", 0.3603, 0.5291, 0.7471], ["O", 0.7586, 0.0294, 0.9522], ["N", 0.4699, 0.4844, 0.5749], ["N", 0.2473, 0.6568, 0.4489], ["O", 0.4964, 0.9264, 0.8618], ["O", 0.4832, 0.0386, 0.7489], ["O", 0.2417, 0.7353, 0.5267], ["Si", 0.8075, 0.6349, 0.6994], ["O", 0.5525, 0.5883, 0.6418], ["O", 0.3274, 0.5348, 0.642], ["N", 0.2677, 0.5178, 0.794], ["Si", 0.2096, 0.8916, 0.8046], ["Si", 0.6744, 0.1211, 0.5586], ["O", 0.0368, 0.5826, 0.7776], ["O", 0.868, 0.6169, 0.7411], ["O", 0.3449, 0.2527, 0.9553], ["O", 0.3113, 0.2589, 0.701], ["O", 0.5011, 0.1259, 0.8217], ["O", 0.7201, 0.3207, 0.4564], ["O", 0.8126, 0.7805, 0.688], ["Si", 0.627, 0.0581, 0.9331], ["O", 0.1917, 0.1504, 0.4427], ["O", 0.9516, 0.9638, 0.7097], ["O", 0.9018, 0.425, 0.597], ["Si", 0.3657, 0.4272, 0.6091], ["N", 0.3134, 0.216, 0.7801], ["O", 0.7634, 0.2097, 0.5841], ["N", 0.0001, 0.2879, 0.8804], ["Si", 0.8349, 0.9602, 0.7988], ["O", 0.0923, 0.8121, 0.9213], ["Si", 0.4292, 0.9216, 0.9047], ["Si", 0.7263, 0.4809, 0.8144], ["N", 0.586, 0.0131, 0.5696], ["O", 0.0389, 0.7509, 0.4855], ["N", 0.2319, 0.9103, 0.4699], ["O", 0.5, 0.649, 0.9697], ["O", 0.7057, 0.9958, 0.7175], ["O", 0.1314, 0.3542, 0.751], ["O", 0.4089, 0.8237, 0.4276], ["O", 0.1957, 0.3415, 0.8316], ["O", 0.0898, 0.121, 0.8348], ["Si", 0.9521, 0.8668, 0.9218], ["Si", 0.2003, 0.0662, 0.56], ["Si", 0.0248, 0.0251, 0.747], ["O", 0.3576, 0.5108, 0.5021], ["Si", 0.1941, 0.7936, 0.8868], ["O", 0.0064, 0.0007, 0.4565], ["O", 0.2068, 0.2033, 0.8969], ["N", 0.439, 0.4102, 0.7678], ["O", 0.1704, 0.9227, 0.5716], ["Si", 0.1338, 0.2997, 0.6093], ["O", 0.3478, 0.0646, 0.5505], ["O", 0.5712, 0.17, 0.9598], ["O", 0.2668, 0.7552, 0.8], ["O", 0.1211, 0.1279, 0.732], ["O", 0.626, 0.2219, 0.7476], ["O", 0.8947, 0.5242, 0.8849], ["O", 0.668, 0.6023, 0.7057], ["Si", 0.1406, 0.5003, 0.761], ["Si", 0.4837, 0.49, 0.8621], ["N", 0.157, 0.9029, 0.853], ["O", 0.0431, 0.3407, 0.6458], ["O", 0.5887, 0.5699, 0.5076], ["O", 0.0974, 0.6442, 0.985], ["O", 0.4447, 0.6111, 0.7181], ["O", 0.1053, 0.9244, 0.7721], ["O", 0.9513, 0.5657, 0.4455], ["Si", 0.6751, 0.3122, 0.5011], ["O", 0.1329, 0.0906, 0.5167], ["Si", 0.9149, 0.6927, 0.4681], ["O", 0.98, 0.7214, 0.8286], ["O", 0.8625, 0.3701, 0.4049], ["O", 0.1976, 0.6577, 0.867], ["Si", 0.2639, 0.1449, 0.9351], ["O", 0.8141, 0.3715, 0.8313], ["O", 0.6415, 0.6444, 0.4216], ["O", 0.698, 0.9933, 0.8158], ["O", 0.3612, 0.8627, 0.9884], ["O", 0.9159, 0.9469, 0.8377], ["N", 0.2142, 0.4237, 0.5932], ["O", 0.2157, 0.6987, 0.5999], ["O", 0.908, 0.07, 0.7745], ["N", 0.9174, 0.847, 0.9727], ["Si", 0.3386, 0.5212, 0.454], ["O", 0.9677, 0.2208, 0.9582], ["Si", 0.5757, 0.3625, 0.7476], ["Si", 0.1288, 0.245, 0.8582], ["O", 0.3332, 0.8105, 0.9049], ["Si", 0.0361, 0.002, 0.8573], ["O", 0.4142, 0.37, 0.8468], ["O", 0.5312, 0.3434, 0.5081], ["O", 0.8043, 0.278, 0.907], ["O", 0.6345, 0.1536, 0.4142], ["O", 0.8626, 0.5314, 0.668], ["Si", 0.405, 0.0927, 0.7863], ["N", 0.1728, 0.0918, 0.9743], ["O", 0.4618, 0.899, 0.506], ["O", 0.4885, 0.4912, 0.9104], ["Si", 0.8226, 0.8925, 0.7202], ["O", 0.5006, 0.4006, 0.9829], ["Si", 0.3899, 0.9196, 0.465], ["Si", 0.8746, 0.3763, 0.875], ["O", 0.2283, 0.5427, 0.7237], ["O", 0.5453, 0.9325, 0.936], ["Si", 0.885, 0.6571, 0.8594], ["O", 0.4162, 0.309, 0.6325], ["O", 0.8194, 0.6514, 0.5033], ["N", 0.5393, 0.3928, 0.6972], ["Si", 0.2189, 0.2369, 0.7399], ["N", 0.3003, 0.3896, 0.434], ["O", 0.6801, 0.4397, 0.7707], ["O", 0.6736, 0.4073, 0.6111], ["Si", 0.5455, 0.5478, 0.6886], ["Si", 0.9051, 0.679, 0.7845], ["N", 0.842, 0.8348, 0.7685], ["Si", 0.1997, 0.567, 0.619], ["O", 0.6922, 0.1703, 0.5141], ["Si", 0.142, 0.0412, 0.4721], ["Si", 0.7785, 0.3599, 0.5812], ["N", 0.9714, 0.0269, 0.905]]}, "definitions": "The barrier for holes is the channel's valence edge less the insulator's, and that for electrons is the insulator's conduction edge less the channel's. By our own rule, the glass's valence edge passes over one filled level for every 20 anions, which in oxides usually puts it 0.2 to 0.7 eV under the highest, and with nitrogen can put it further. Its conduction edge passes over up to as many empty levels that are spread over fewer than ten atoms.", "run_times": ["r²SCAN and HSE06 on the channel's crystal in our DFT code (8 atoms): 120 s on 16 vCPUs (Intel Xeon).", "melt, quench and vibrations of the glass with PET-MAD, 6 runs (121 atoms): 1,526 to 1,768 s each on 4 vCPUs (Intel Xeon).", "r²SCAN relaxation of the glass in our DFT code, 6 runs (121 atoms): 119 to 493 s each on 16 vCPUs (AMD EPYC, Intel Xeon).", "levels of the glass in our DFT code, once with HSE06 and twice with dielectric-dependent PBE0, 6 runs (121 atoms): 172 to 542 s each on 16 vCPUs (AMD EPYC, Intel Xeon).", "melt and quench of the insulator on the channel with PET-MAD, 10 runs (238 atoms): 683 to 1,544 s each on 16 vCPUs (AMD EPYC, Intel Xeon).", "r²SCAN relaxation of the stack in our DFT code, 10 runs (238 atoms): 141 to 377 s each on 16 vCPUs (AMD EPYC, Intel Xeon)."]}